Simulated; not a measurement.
{"formula": "SbO2", "space_group": "C2/c", "property": "dielectric response", "method": {"name": "r²SCAN perturbation theory, at 0 K", "program": "dft", "known_error": "In our tests against measurements, in r²SCAN, electronic permittivities of main-group and closed-shell compounds were typically 4% too high (65 crystals), and static ones under 20 were 4% off (85, mostly measured at room temperature)."}, "notes": ["The indices and the reflectance, at normal incidence, hold well below the gap and above the vibrations, and the polarisability is by Clausius and Mossotti's relation. A single permittivity is a mean over directions, and the single index and the reflectance follow from the mean electronic permittivity. The principal indices are listed lowest first, and the birefringence is their spread.", "Tensors have x along a and y in the plane of a and b, and a Born tensor is that of the atom at its site's listed position, with a row for each direction of the field. An element's sites are numbered in the structure's order.", "The listed frequencies are harmonic, at Γ and transverse, with each degenerate set given once. Stability away from Γ wasn't calculated.", "The values leave out spin–orbit coupling.", "The remaining notes are on the crystal's structure and ground state.", "The gap in r²SCAN is typically 20 to 30% too narrow, by our tests."], "structure": {"cell": {"a": 12.127, "b": 4.864, "c": 5.406, "beta": 104.21}, "sites": [["Sb", "4c", 0.25, 0.25, 0], ["Sb", "4e", 0, 0.2124, 0.25], ["O", "8f", 0.0938, 0.0876, 0.9657], ["O", "8f", 0.1924, 0.4483, 0.6761]], "relaxed_in": "r²SCAN", "starting_structure": "a measured one from the Crystallography Open Database"}, "values": {"static_permittivity": 19.5, "electronic_permittivity": 4.79, "ionic_permittivity": 14.7, "refractive_index": 2.19, "principal_refractive_indices": [2.105, 2.189, 2.269], "birefringence": 0.163, "reflectance_below_the_gap": 0.139, "electronic_polarisability_Å3_per_formula_unit": 5.15, "static_permittivity_tensor": [[24.3, 0, -7.8], [0, 12.4, 0], [-7.8, 0, 21.7]], "electronic_permittivity_tensor": [[4.96, 0, -0.18], [0, 4.43, 0], [-0.18, 0, 4.98]], "born_charges_e": [{"site": "Sb1", "mean": 5.32, "tensor": [[5.7, 0.27, -0.04], [0.1, 5.13, -0.83], [-0.21, 0.06, 5.12]]}, {"site": "Sb2", "mean": 4.13, "tensor": [[4.27, 0, -0.52], [0, 3.54, 0], [-0.41, 0, 4.59]]}, {"site": "O1", "mean": -2.47, "tensor": [[-2.97, -0.59, 0.25], [-0.58, -2.05, -0.53], [0.23, -1.15, -2.39]]}, {"site": "O2", "mean": -2.26, "tensor": [[-2.02, -0.09, 0.03], [-0.11, -2.29, 0.64], [0.08, 0.78, -2.46]]}], "infrared_active_frequencies_cm-1": [89, 137, 179, 212, 216, 243, 271, 276, 289, 350, 358, 419, 425, 503, 599, 629, 704, 734], "permittivity_that_each_adds": [3.44, 0.19, 3.17, 0.0, 1.51, 1.52, 0.07, 0.12, 0.51, 0.3, 1.61, 0.07, 1.19, 0.0, 0.33, 0.33, 0.21, 0.12], "other_optical_frequencies_cm-1": [90, 149, 196, 210, 247, 276, 315, 396, 432, 461, 477, 594, 620, 722, 801], "highest_polar_longitudinal_frequency_cm-1": 797}, "measured": ["Measured on Sb2O4 (cervantite, Pna21): refractive index 2 (at 589 nm).", "Measured on Sb2O4 (cervantite, Pna21): static permittivity 10.1 (at 1.75-2 MHz).", "Measured on Sb2O4 (Pna21): static permittivity 10.1 (at about 2 MHz)."], "ground_state": {"method": "r²SCAN", "program": "dft", "energy_above_hull_meV_per_atom": 0, "magnetic_order": "none"}, "notes_on_the_results": {"notes": ["Of the 14.7 that the ions add to the mean permittivity, 3.44 comes from the vibration at 89 cm⁻¹ (kinetic energy 87% Sb and 13% O), 3.17 from that at 179 cm⁻¹ (58% Sb and 42% O) and 1.61 from that at 358 cm⁻¹ (80% O and 20% Sb). The polar vibrations' mean frequency, weighted by what each adds and taken over inverse squares, is 152 cm⁻¹.", "The lowest optical vibration's kinetic energy is 87% Sb and 13% O, and the highest one's 100% O.", "The structure's symmetry forbids piezoelectricity."]}, "run_times": {"this_property": ["r²SCAN DFPT Γ-point phonons, permittivity and Born charges with their ground state (12 atoms, 100 k-points, 100-point k-mesh for the density and further k-points of its own for the field's response): 26 s on 16 vCPUs (AMD EPYC)."]}}